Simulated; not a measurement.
{"formula": "LaHTe", "space_group": "P-6m2", "property": "spin–orbit splittings at the band edges", "method": {"name": "r²SCAN with spin–orbit coupling", "program": "dft", "known_error": "In our tests on 11 semiconductors with no atom heavier than tellurium, r²SCAN's split-off energies were typically 5% under the measured ones (in Carrier and Wei, arXiv:cond-mat/0403409), while its gaps are usually too narrow, and its spin splittings have had only one test against measurement (Sakano et al., arXiv:1205.3005)."}, "notes": ["The bands, and so the gap, were made self-consistent with spin–orbit coupling, with no atom moved.", "The remaining notes are on the crystal's structure and ground state.", "The gap in r²SCAN is typically 20 to 30% too narrow, by our tests.", "With spin–orbit coupling a gap in r²SCAN is usually too narrow, so it needn't be nearer the real one than the gap without."], "values": {"r²SCAN_gap_without_the_coupling_eV": 2.12, "r²SCAN_gap_with_the_coupling_eV": 2.01, "valence_top_at": "A", "conduction_bottom_at": "Γ", "valence_split_off_energy_eV": 0.61, "valence_spin_splitting_meV": 0, "valence_spin_splitting_coefficient_α_eV_Å": "under 0.05", "conduction_spin_splitting_meV": 0, "conduction_spin_splitting_coefficient_α_eV_Å": "under 0.05"}, "structure": {"cell": {"a": 4.243, "c": 4.446}, "sites": [["La", "1a", 0, 0, 0], ["H", "1c", "1/3", "2/3", 0], ["Te", "1f", "2/3", "1/3", 0.5]], "relaxed_in": "r²SCAN", "starting_structure": "a calculated one from the Open Quantum Materials Database"}, "ground_state": {"method": "r²SCAN", "program": "dft", "energy_above_hull_meV_per_atom": 0, "magnetic_order": "none"}, "notes_on_the_results": {"notes": ["Without the coupling, the valence edge at A has three levels within 124 meV. With it, the second pair of levels there lies 14 meV lower than the first, and the third 621 meV lower. That fits one threefold level which the crystal field has split, with a split-off energy of 607 meV, though the levels' orbitals weren't examined.", "Without the coupling, the conduction edge isn't a threefold level that lies clear of the other bands, so it gets no split-off energy.", "Spins at the valence edge: the band's two branches lie within 1 meV of each other. Near A they have no splitting that is linear in k, or one with a coefficient under 0.05 eV Å.", "Spins at the conduction edge: the band's two branches lie within 1 meV of each other. Near Γ they have no splitting that is linear in k, or one with a coefficient under 0.05 eV Å."]}, "run_times": {"this_property": ["r²SCAN+SOC single point with band energies (3 atoms, 135 k-points, with a search for the band edges over many further k-points): 11 s on 4 vCPUs (Intel Xeon)."]}}